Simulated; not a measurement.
{"formula": "PbTiO3", "space_group": "C2/c", "property": "point defect", "of": {"defect": "interstitial O"}, "method": {"name": "HSE06 supercell at one k-point, with the atoms held where r²SCAN left them after a search in PBEsol, and corrected for its size", "program": "VASP 6.6.1, with our DFT code for the band gap and the permittivities, and pydefect 0.10.1 for the correction"}, "notes": ["Charges from 0 to −2 were calculated, in a supercell of 60 atoms whose images lie 9.5 Å apart. There, at one mean-value k-point, away from Γ, VASP relaxed nine defect structures with PBEsol, and then, with r²SCAN, the best at each charge that the defect held. A relaxation stops, often at its first step in the second functional, once it is predicted to gain under 4 meV more in the first or 8 meV in the second, and that gain is counted. One that runs out of steps may have up to 50 meV left. The size correction (after Kumagai and Oba) uses a static permittivity of 22 to 56 by axis.", "Only its likeliest places were calculated, so a lower one may have been missed. Only the nearest neighbours are listed, so longer bonds may be left out.", "In such a compound of Pb and Ti, HSE06's gap may be too wide as well as too narrow, and the levels' depths err with it.", "The remaining notes are on the crystal's structure and ground state.", "In a wide-gap oxide of Ti, V, Nb, Ta, Mo or W, the gap in r²SCAN is typically 0 to 15% below the measured edge of absorption, by our tests."], "caution": "The crystal's structure or ground state is in some doubt; see the notes after the results.", "structure": {"cell": {"a": 10.282, "b": 11.968, "c": 5.163, "beta": 88.39}, "sites": [["Pb", "8f", 0.1973, 0.1523, 0.2499], ["Ti", "4e", 0, 0.4304, 0.25], ["Ti", "4e", 0, 0.6977, 0.25], ["O", "8f", 0.0962, 0.4388, 0.9158], ["O", "8f", 0.102, 0.323, 0.4198], ["O", "8f", 0.1381, 0.2159, 0.8516]], "relaxed_in": "r²SCAN", "starting_structure": "a calculated one from the Alexandria database"}, "values": {"host_band_gap_eV": 3.85, "stable_charges": [0, -2], "further_charges_may_be_stable": true, "transition_levels": [{"charges": "0/-2", "above_valence_band_eV": 1.85, "below_conduction_band_eV": 2.01}]}, "ground_state": {"method": "r²SCAN", "program": "our DFT code", "energy_above_hull_meV_per_atom": 44, "magnetic_order": "none"}, "notes_on_the_results": {"notes": ["VASP then ran HSE06 on four of the defect's structures and on the perfect cell, with the atoms held. Those are the states that were stable in r²SCAN or might become so, and the hybrid hasn't tested any other charge. The valence-band top is the perfect cell's highest level, moved by r²SCAN's step from its k-point to the true top, and the gap of 3.9 eV is HSE06's by our DFT code. These values leave out spin–orbit coupling, which narrows the ground state's gap by 0.09 eV.", "As the Fermi level rises through the gap, the defect's charge goes from 0 to −2. (0/−2) lies 1.85 eV above the valence-band top and 2.01 eV below the conduction-band bottom. It takes more than one electron at once (negative U), and there the charge −1 lies 0.26 eV higher. No positive state was found to be stable in the gap.", "Counting from the valence-band top, the study from r²SCAN's energies, in the same gap, has (0/−2) at 1.79 eV.", "At a charge of −2, it has 2 Pb at 2.14 Å. At a charge of 0, it has 2 Pb at 2.01 to 2.26 Å, and one Pb atom has moved 1.1 Å towards it.", "No run was made at a positive charge, since the search stops where PBEsol shows no level of the defect's own for more holes, so such a state isn't ruled out.", "The remaining notes are on the crystal's structure and ground state.", "The crystal's relaxation moved far from the starting structure.", "The crystal lies 44 meV per atom above another structure of this formula, a measured one (COD 2107521) in space group P4mm."], "on_the_method": {"known_error": "This sort of defect wasn't checked systematically, but donors' levels deeper than 0.1 eV were 0.3 eV from measured ones on average, and anion vacancies' 0.5 eV."}}, "run_times": {"this_property": ["Our DFT code, r²SCAN single point (20 atoms, 30 k-points): 6 s on 4 vCPUs (AMD EPYC).", "Our DFT code, HSE06 single point with band energies (20 atoms, 16 k-points, bands at 3 k-points): 80 s on 16 vCPUs (Intel Xeon).", "Our DFT code, r²SCAN single point with band energies (20 atoms, 54 k-points, bands at 4 k-points): 16 s on 4 vCPUs (Intel Xeon).", "Our DFT code, r²SCAN DFPT Γ-point phonons, permittivity and Born charges with their ground state (20 atoms, 30 k-points, further k-points of its own for the field's response): 29 s on 16 vCPUs (AMD EPYC).", "pydefect, finite-size charge corrections, 14 runs: 2 to 4 s each on 4 vCPUs, summing to 32 s.", "Its runs, timed or not, include those on the perfect crystal, and the semilocal search for the defect's structures."]}}